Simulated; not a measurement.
{"series": "La in place of the oxide's cation, in a stack of amorphous HfO₂ between TiN(001) electrodes, by its depth", "what_changes": "its depth", "about": "These values are gathered from the members' own records, and the series may have further members that aren't given here. A pair of members is compared in the methods that have both. The methods disagree on it if two put it in opposite orders, each by more than any stated margin, and it's otherwise too close to tell if one is within that margin. Signs are counted likewise. A percentage is null where the mean size is within the margin. Agreement between methods doesn't show that they're right.", "quantities": [{"quantity": "the formation energy at the electrode's Fermi level, with atoms from their elements, in eV", "methods_and_checks": ["Plane-wave PAW DFT, with waves that fade out about a cutoff of 510 eV and end at 561, a shifted 2×2×1 k-mesh and 0.2 eV of Gaussian smearing, extrapolated to none. The meta-GGA r²SCAN relaxed all the atoms, and so did the screened hybrid HSE06 for a defect that was put over 3.5 Å into the oxide. The other values, with the meta-GGA LAK's and the GGA PBEsol's, are single points on r²SCAN's structures. Each functional's last run had a search for lower electronic states, and a free spin unless a note says otherwise. A hybrid gives the oxide the widest gap of these, and is the least suited to the metal. Against 10 measured barriers for electrons, in stacks with stoichiometric interfaces, HSE06 was 1.34 eV off on average (42% of their size), mostly too low. That failed our check, as it did no better between like cases than predicting no change. Against 8 measured barriers for electrons, in stacks with oxidised interfaces, HSE06 was 0.80 eV off on average (25% of their size), mostly too low. That failed our check, as it did no better between like cases than predicting no change. A defect's shift of the barrier had the measured sign in 9 of 9 cases in HSE06, as a median over sites, though 7 of those medians were under 0.1 eV. No formation energy or size of a shift was checked. The members also differ in their sites' own bonding. The cell is neutral, so any charge on the defect comes from the electrodes, whose Fermi level sets it. Every value is for this cell's 8.6 × 10¹³ defects per cm², with no correction to a lone defect. Inside the oxide that density favours smaller charges, lowers a positive defect's levels and raises a negative one's. No value has vibrations or temperature. "], "members": [{"member": "2.5 Å from the electrode's outer plane at interface 1, where Hf229 had five O and one N", "note": "In r²SCAN the bonding also changed over 5 Å from the defect (O207–Hf219 and Hf195–O242), which is particular to this model, and the bands' shifts include that dipole. Atoms there moved by up to 0.9 Å, so in another cell the energy could differ by half an eV or more. The barrier's shift is this form's, and not the defect's in general. In r²SCAN another form, in which no atom has left its site, is 0.95 eV higher, and at this cell's density shifts it by +0.00 eV instead of +0.38. In HSE06 the spins of far atoms differ from the clean stack's, which adds noise to that energy.", "HSE06": -0.37, "LAK": -0.32, "r²SCAN": -0.41, "PBEsol": -0.43}, {"member": "5.4 Å from the electrode's outer plane at interface 1, in the amorphous HfO₂, where Hf162 had six O", "note": "Its charge state is −1 in HSE06, LAK and r²SCAN.", "HSE06": 0.63, "LAK": 0.91, "r²SCAN": 0.65}, {"member": "8.5 Å from the electrode's outer plane at interface 2, in the amorphous HfO₂, where Hf134 had six O", "note": "Its charge state is −1 in HSE06, LAK and r²SCAN.", "HSE06": -0.74, "LAK": -0.52, "r²SCAN": -0.67}], "agreement": {"margin": 0.05, "all methods": {"on_each_member's_sign": {"agree": 3, "disagree": 0}, "on_each_pair's_order": {"agree": 3, "disagree": 0}}, "LAK against HSE06": {"on_each_member's_sign": {"agree": 3, "disagree": 0}, "on_each_pair's_order": {"agree": 3, "disagree": 0}, "mean_difference": 0.183, "mean_absolute_difference_as_percent_of_the_mean_size": 31.6, "mean_absolute_difference_in_changes_between_members_as_percent_of_their_mean_size": 16.8}, "r²SCAN against HSE06": {"on_each_member's_sign": {"agree": 3, "disagree": 0}, "on_each_pair's_order": {"agree": 3, "disagree": 0}, "mean_difference": 0.0167, "mean_absolute_difference_as_percent_of_the_mean_size": 7.5, "mean_absolute_difference_in_changes_between_members_as_percent_of_their_mean_size": 8.0}}}]}